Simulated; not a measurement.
{"formula": "Zr5N2", "space_group": "C2/c", "property": "surface energy and work function", "of": {"face": "(0 0 1)", "termination": "Zr, with Zr at 0.68 Å and N at 1.05 Å beneath it as cut"}, "method": {"name": "r²SCAN on a slab", "program": "dft", "known_error": "In our r²SCAN tests, work functions were 0.2 eV too low on average and up to 0.7 (37 faces of 16 crystals), and five elements' mean surface energies within 21% of measurement; compounds' are untested."}, "notes": ["The surface stress is rough: in our test on one face of a metal, it went from 0.8 to 1.9 N/m with the mesh and the thickness.", "The cut breaks 42.4 Zr–Zr (3.12 to 3.33 Å) and 10.0 Zr–N (2.25 to 2.26 Å) bonds per nm², for the two new faces together.", "The slab is bare and stoichiometric. A learned potential (PET-OMat) chose its cut and starting positions, from which r²SCAN relaxed it. A reconstruction may have been missed, and no other thickness was tried."], "values": {"surface_energy_J_per_m2": 2.21, "work_function_eV": 2.83, "tensile_surface_stress_averaged_over_directions_N_per_m": 0.9, "outer_atoms_move_out_from_slab_middle_A": {"Zr": -0.47}}, "structure": {"cell": {"a": 14.502, "b": 5.528, "c": 6.243, "beta": 104.08}, "sites": [["Zr", "4e", 0, 0.0798, 0.25], ["Zr", "8f", 0.1029, 0.436, 0.9762], ["Zr", "8f", 0.2045, 0.0678, 0.6354], ["N", "8f", 0.1499, 0.2454, 0.3029]], "relaxed_in": "r²SCAN", "starting_structure": "a calculated one from the Alexandria database", "slab": {"atoms": 28, "thickness_A": 12.1, "surface_cell": {"a": 5.53, "b": 7.76, "gamma": 69.1}}}, "ground_state": {"method": "r²SCAN", "program": "dft", "energy_above_hull_meV_per_atom": 17, "magnetic_order": "none"}, "run_times": {"this_property": ["The learned potential PET-OMat, first guess at the structure, which DFT may not use (14 atoms): 13 s on 4 vCPUs (AMD EPYC).", "The learned potential PET-OMat, screening and relaxations of candidate slabs, 4 runs (at most 112 atoms): from 39 s (1 face) to 3.6 min (19 faces) on 16 vCPUs, summing to 6.1 min.", "r²SCAN relaxation in a fixed cell (28 atoms, 42 k-points, cell with vacuum, 6 steps): 2.0 min on 4 vCPUs (Intel Xeon 6975P-C).", "r²SCAN single point, 2 runs: 63 s (14 atoms, 900 k-points) and 69 s (28 atoms, 90 k-points, cell with vacuum) on 4 vCPUs.", "r²SCAN relaxation in a fixed cell, 3 runs (cell with vacuum): from 50 s (28 atoms, 35 k-points, 7 steps) to 2.1 min (56 atoms, 20 k-points, 6 steps) on 16 vCPUs (AMD EPYC), summing to 4.2 min.", "r²SCAN single point, 2 runs: 1.7 min (14 atoms, 770 k-points) and 1.8 min (28 atoms, 70 k-points, cell with vacuum) on 4 vCPUs.", "r²SCAN single point, 4 runs: from 47 s (14 atoms, 910 k-points) to 1.8 min (56 atoms, 35 k-points, cell with vacuum) on 16 vCPUs (AMD EPYC), summing to 5.3 min.", "Together these used 4.7 vCPU-hours.", "These runs were for 4 cuts of its faces together."]}}